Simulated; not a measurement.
{"formula": "Hf2TiC2", "space_group": "C2/m", "property": "orbital make-up of the electronic states", "method": {"name": "r²SCAN, with Löwdin's projections of the states", "program": "our DFT code", "known_error": "In our tests on 61 crystals, our DFT code and VASP agreed within 0.05 eV on a centre and 1 point on a share nine times in ten, but another choice of orbitals often changes a share by 10 to 60% of itself, and typically moves a centre by 0.1 eV, or by 0.3 for an early metal's d and 0.7 for a metal's p."}, "notes": ["Our DFT code projects the states on free atoms' orbitals, made orthogonal by Löwdin's method, and our own script averages over energy, so counts and shares are approximate.", "A shell's centre is the mean energy of the middle 80% of its filled states, over all its element's atoms, and its marks are the means around their 10% and 90% points. Its count includes its share of the bonds, so a formally empty shell has one too.", "Energies are from the Fermi level, and states are counted down to −17 eV. A shell may have gaps between its marks, so its centre is a mean and needn't be a level. Weight in a distant band can pull a mark far out, and the centre too.", "Densities of states are of both spins, and are converged to about 5%, except beside narrow peaks and in dips. Those at the Fermi level are averaged over about 0.1 eV, so beside a steep edge they take in its tail.", "The rest of the states lies in shells that aren't named, such as most elements' outer s, or in no orbital, as between the atoms. Most metals' empty p shells aren't projected on, so their neighbours' counts and shares take in part of that weight.", "These states are calculated without spin–orbit coupling, which would split Hf 5d."], "structure": {"cell": {"a": 10.294, "b": 4.62, "c": 6.375, "beta": 112.37}, "sites": [["Hf", "4i", 0.016, 0, 0.251], ["Hf", "4i", 0.3318, 0, 0.9137], ["Ti", "4i", 0.347, 0, 0.4046], ["C", "4i", 0.1709, 0, 0.0887], ["C", "4i", 0.4957, 0, 0.7382]], "relaxed_in": "r²SCAN", "starting_structure": "a calculated one from the Alexandria database"}, "values": {"filled_shells": {"Hf 5d": {"electrons_per_atom": 2.9, "centre_eV": null, "lower_mark_eV": null, "upper_mark_eV": -0.6}, "Ti 3d": {"electrons_per_atom": 2.7, "centre_eV": -2.03, "lower_mark_eV": -5.9, "upper_mark_eV": -0.3}, "C 2p": {"electrons_per_atom": 3.4, "centre_eV": -3.26, "lower_mark_eV": -5.1, "upper_mark_eV": -1.9}}, "states_at_the_fermi_level_per_eV_per_atom": 0.33, "mean_states_per_eV_per_atom_in_ranges_from_the_fermi_level": {"−1.5 to 0 eV": 0.5, "−0.3 to 0 eV": 0.36, "0 to 0.3 eV": 0.33, "0 to 1.5 eV": 0.45}, "shares_at_the_fermi_level_percent": {"Hf 5d": 44, "Ti 3d": 41, "C 2p": 10, "the rest": 5}, "states_at_the_fermi_level_per_eV_per_atom_of_its_element": {"Hf 5d": 0.37, "Ti 3d": 0.69, "C 2p": 0.082}}, "ground_state": {"method": "r²SCAN", "program": "our DFT code", "energy_above_hull_meV_per_atom": 50, "magnetic_order": "none"}, "notes_on_the_results": {"notes": ["Part of Hf 5d lies far down, among the s bands, which pull its lower mark down to −9.0 eV, and can pull its centre too, which comes out at −3.08 eV, so neither is given as a value.", "Within 1.5 eV of the Fermi level the density of states, per eV and atom and averaged over about 0.1 eV, is highest (0.67) at −1.05 eV. It stays above half of that from −1.53 to −0.08 eV, which reaches beyond those 1.5 eV. Within 1.5 eV of the Fermi level it is lowest (0.32) at +0.15 eV."]}, "run_times": {"this_property": ["Our DFT code, r²SCAN single point with density of states (10 atoms, 486 k-points, 2,816-point k-mesh for the density of states): 57 s on 16 vCPUs (AMD EPYC)."]}}